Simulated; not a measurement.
{"formula": "CaAlTaO5", "space_group": "C2/c", "property": "point defect", "of": {"defect": "interstitial H"}, "method": {"name": "r²SCAN supercell at one k-point, searched from several starting structures in PBEsol, corrected for its size, and set against HSE06's band edges", "program": "VASP 6.6.1, with our DFT code for the band edges and the permittivity, and pydefect 0.10.1 for the correction", "known_error": "Hydrogen's levels were 0.07 eV from measured ones on average in eight semiconductors, though in wide gaps it came out deep where a shallow state is also seen; formation energies were 0.5 eV off for Schottky and Frenkel pairs, nearly all in halides, and a like calculation of neutral oxygen vacancies was 0.8 eV off."}, "notes": ["Charges from +1 to −1 were calculated, in a supercell of 80 atoms whose images lie 10.3 Å apart. There, at one mean-value k-point, away from Γ, VASP relaxed eleven defect structures with PBEsol, and then, with r²SCAN, the best at each charge that the defect held. A relaxation stops, often at its first step in the second functional, once it is predicted to gain under 4 meV more in the first or 8 meV in the second, and that gain is counted. One that runs out of steps may have up to 50 meV left. The size correction (after Kumagai and Oba) uses a static permittivity of 12 to 55 by axis.", "Only its likeliest places were calculated, so a lower one may have been missed. Only the nearest neighbours are listed, so longer bonds may be left out. In such a compound of Ta, HSE06's gap may be too wide as well as too narrow, and the levels' depths err with it. The edges' error also passes into the formation energies of charged states, and of those with a shallow or localised carrier.", "The remaining notes are on the crystal's structure and ground state.", "In a wide-gap oxide of Ti, V, Nb, Ta, Mo or W, the gap in r²SCAN is typically 0 to 15% below the measured edge of absorption, by our tests."], "values": {"host_band_gap_eV": 5.54, "stable_charges": [1, -1], "transition_levels": [{"charges": "+1/-1", "above_valence_band_eV": 4.39, "below_conduction_band_eV": 1.15}], "formation_energy_with_fermi_level_at_valence_band_top_eV": {"+1": -2.4, "-1": 6.38}, "formation_energy_with_fermi_level_in_mid_gap_eV": 0.37, "growth_for_these_energies": {"favours_the_defect": "most", "chemical_potentials_from_elements_at_0_K_eV": {"H": -0.71}, "in_equilibrium_with": ["H₂ gas at 1000 K and 1 bar"]}}, "structure": {"cell": {"a": 6.719, "b": 8.939, "c": 7.368, "beta": 114.4}, "sites": [["Ca", "4e", 0, 0.3325, 0.25], ["Al", "4e", 0, 0.6835, 0.25], ["Ta", "4a", 0, 0, 0], ["O", "4e", 0, 0.0744, 0.25], ["O", "8f", 0.1037, 0.2038, 0.6128], ["O", "8f", 0.1913, 0.4419, 0.9127]], "relaxed_in": "r²SCAN", "starting_structure": "a calculated one from the Materials Project"}, "ground_state": {"method": "r²SCAN", "program": "our DFT code", "energy_above_hull_meV_per_atom": 7, "magnetic_order": "none"}, "notes_on_the_results": {"notes": ["Aligned by the mean electrostatic potential, HSE06's valence-band top lies 0.76 eV below r²SCAN's, and its conduction-band bottom 0.31 eV above r²SCAN's, whose gap is 4.47 eV with the supercell's settings. These values leave out spin–orbit coupling, which narrows the ground state's gap by 0.05 eV. Unless it is said below, a deep level stays put while those edges move, so its depth changes by that edge's shift.", "The level (+1/−1) takes more than one electron at once (negative U), and there the charge 0 lies 0.32 eV higher with its electron self-trapped (and its self-interaction taken out).", "At a charge of +1, it has 1 O at 0.98 Å. At a charge of −1, it has 1 Ta at 1.83 Å, 2 O at 2.16 Å, 1 Ca at 2.19 Å and 1 Al at 2.21 Å, and one O atom has moved 0.8 Å away from it.", "The following capture's numbers are only for information, and aren't settled, since one of its two states is never stable. At a charge of 0 the defect can capture a hole from the valence-band top, which frees 4.71 eV. The atoms then move, by 2.1 amu^½ Å in mass-weighted distance, and give 1.04 eV to phonons, so the emission peaks at 3.67 eV. Of that relaxation, 0.42 eV is the correction for the cell's size, mostly for the ions' polarisation beyond it. The motion and its forces are only those within the cell. By the forces that set off that motion, the phonons' mean energy is 84 meV, and so the Huang–Rhys factor is 12. That makes the band 0.70 eV wide at half its height in the cold, and 0.72 eV at 300 K. The two states' parabolas cross 3.2 eV up, which is the classical barrier to capture without light. Any error in HSE06's gap passes into these energies. This capture is at the level (+1/0), 4.71 eV above the valence-band top and 0.83 eV below the conduction-band bottom. That isn't among the levels above, since the state at a charge of 0 misses being stable by 0.32 eV where it comes nearest. In that state the electron traps itself. 68% of its orbital is on one Ta, with 15% in all on two more Ta nearby. The first Ta's 6 bonds to O, of 1.88 to 2.24 Å, change by between −0.02 and +0.10 Å.", "With the Fermi level at the valence-band top, the formation energy is 2.31 eV at a charge of 0. By these runs that charge is never stable.", "H₂ is taken as no richer than at 1000 K and 1 bar, and all else is at 0 K. Steam and hydrogen's other gaseous compounds are counted only as solids at 0 K, so in a crystal that hydrogen reduces easily the true formation energy is higher. With the Fermi level less than 2.40 eV above the valence-band top its energy is below zero, so it would form until it had pushed the Fermi level back."]}, "run_times": {"this_property": ["Our DFT code, r²SCAN single point (16 atoms, 48 k-points): 11 s on 4 vCPUs (Intel Xeon Platinum 8488C).", "Our DFT code, HSE06 single point with band energies (16 atoms, 30 k-points, bands at 2 k-points): 37 s on 16 vCPUs (AMD EPYC).", "Our DFT code, r²SCAN single point with band energies (16 atoms, 96 k-points, bands at 4 k-points): 16 s on 4 vCPUs (AMD EPYC).", "Our DFT code, r²SCAN DFPT Γ-point phonons, permittivity and Born charges with their ground state (16 atoms, 48 k-points, further k-points of its own for the field's response): 32 s on 16 vCPUs (AMD EPYC).", "pydefect, finite-size charge corrections, 15 runs: 2 to 4 s each on 4 vCPUs (AMD EPYC), summing to 44 s.", "Its runs, timed or not, include those on the perfect crystal, and any on an element, but not those behind its hull of competing phases."]}}